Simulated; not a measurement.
{"formula": "Y2MnScS6", "space_group": "P2_1/c", "property": "band gap", "method": {"name": "HSE06, without phonons or spin–orbit coupling", "program": "dft", "known_error": "In our tests on 44 magnetic insulators of 3d metals, HSE06 missed the measured gap, mostly an edge of absorption, by 0.7 eV on average, and was usually too wide."}, "notes": ["Whether the gap is direct is judged in the zone of the magnetic cell, which is twice as large as the crystal's primitive cell and folds its bands.", "HSE06 can hold up moments and open a false gap in a compound that is really a metal, as many with one d electron or a mixed valence are.", "The remaining notes are on the crystal's structure and ground state.", "r²SCAN can choose the wrong magnetic order, or give one to a crystal that really has none."], "caution": "The crystal's structure or ground state is in some doubt; see the notes after the results.", "values": {"band_gap_eV": 1.03, "gap_type": "indirect, but nearly direct", "least_direct_gap_eV": 1.05}, "structure": {"cell": {"a": 6.301, "b": 7.052, "c": 11.114, "beta": 124.51}, "sites": [["Y", "4e", 0.2082, 0.1074, 0.749], ["Mn", "2a", 0, 0, 0], ["Sc", "2d", 0.5, 0, 0.5], ["S", "4e", 0.1062, 0.179, 0.4318], ["S", "4e", 0.2554, 0.6745, 0.4398], ["S", "4e", 0.3774, 0.0398, 0.2391]], "relaxed_in": "r²SCAN", "starting_structure": "a calculated one from the Alexandria database"}, "ground_state": {"method": "r²SCAN", "program": "dft", "energy_above_hull_meV_per_atom": 36, "band_gap_eV": 0.58, "magnetic_order": "antiferromagnetic"}, "notes_on_the_results": {"notes": ["The remaining notes are on the crystal's structure and ground state.", "In rougher runs, whose k-points may differ, another magnetic order has nearly the lowest one's energy, and a gap in r²SCAN that is about 0.4 eV narrower."]}, "run_times": {"this_property": ["HSE06 single point with band energies (40 atoms, 9 k-points, bands at 11 k-points, spin-polarised): 2.6 min on 32 vCPUs (AMD EPYC).", "PBEsol+U single point, 2 runs (40 atoms, 4 k-points, spin-polarised): 19 s each on 4 vCPUs (AMD EPYC).", "PBEsol+U search for the lowest filling of the orbitals (40 atoms, 4 k-points, spin-polarised, light settings): 50 s on 4 vCPUs (AMD EPYC).", "HSE06 single point with band energies (40 atoms, 9 k-points, bands at 11 k-points, spin-polarised): 25 min on 32 vCPUs (AMD EPYC).", "Together these used 15 vCPU-hours."]}}